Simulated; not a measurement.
{"formula": "Fe2BP3O12", "space_group": "P6_3/m", "property": "relaxed structure and ground state", "method": {"name": "PBE+D3", "program": "dft", "in_general": "The crystal is relaxed with density functional theory in a plane-wave PAW code, using PBE+D3, with spin. That is PBE, a GGA functional, with the D3(BJ) correction for dispersion forces. DFT starts from a learned potential's guess (PET-MAD or PET-OMat) where that lies near the starting structure, and from the starting structure too where the guess goes far. A few collinear magnetic orders are tried wherever a moment survives, and the relaxation keeps the starting symmetry unless such an order lowers it. All this is at 0 K, for perfectly ordered crystals, without zero-point energy, spin–orbit coupling or a Hubbard U."}, "caution": "Some of these results are doubtful; see the notes after them.", "values": {"volume_Å3_per_atom": 11.7, "density_g_per_cm3": 3.21, "formation_energy_eV_per_atom": -1.97, "band_gap_eV": 1.32, "least_direct_gap_eV": 1.35, "magnetic_order": "antiferromagnetic", "net_spin_moment_μB_per_formula_unit": 0.0, "largest_atomic_spin_moment_μB": 3.76}, "structure": {"cell": {"a": 8.064, "c": 7.479}, "sites": [["Fe", "4f", "1/3", "2/3", 0.0461], ["B", "2a", 0, 0, 0.25], ["P", "6h", 0.3601, 0.0451, 0.25], ["O", "6h", 0.0602, 0.1913, 0.25], ["O", "6h", 0.1234, 0.5234, 0.25], ["O", "12i", 0.1652, 0.7325, 0.5797]], "relaxed_in": "PBE+D3", "starting_structure": "a measured one from the Crystallography Open Database", "before_relaxation": {"space_group": "P6_3/m", "cell": {"a": 8.031, "c": 7.409}, "sites": [["Fe", "4f", "1/3", "2/3", 0.0481], ["B", "2a", 0, 0, 0.25], ["P", "6h", 0.3604, 0.045, 0.25], ["O", "6h", 0.0571, 0.1904, 0.25], ["O", "6h", 0.1263, 0.5214, 0.25], ["O", "12i", 0.1624, 0.7282, 0.5797]]}}, "measured": ["Measured at an unlisted temperature: a = 8.031 Å and c = 7.409 Å (Zhang et al., Journal of Solid State Chemistry, 2010; COD 1563586). The relaxed volume is 1.8% larger. In the measured cell, the relaxed fractional coordinates put every atom within 0.04 Å of its measured place."], "notes_on_the_results": {"notes": ["Relaxed Fe₂BP₃O₁₂: space group P6_3/m, 36 atoms in the primitive cell, 11.70 Å³ per atom, 3.21 g/cm³", "Neighbours: Fe has 6 O (3 at 1.93 and 3 at 2.14 Å) [FeO₆ octahedron, uneven bonds, angles 75 to 98°]. B has 3 O at 1.37 Å. P has 4 O (2 at 1.53, 1 at 1.54 and 1 at 1.60 Å). O1 has 1 B at 1.37 Å and 1 P at 1.60 Å (B–O–P 135°). O2 has 1 P at 1.54 Å and 2 Fe at 2.14 Å. O3 has 1 P at 1.53 Å and 1 Fe at 1.93 Å (P–O–Fe 141°). The shortest Fe–Fe distance is 3.05 Å.", "Formation energy: −1.970 eV per atom, from ferromagnetic bcc Fe (space group Im-3m), α-rhombohedral B (space group R-3m), black P (space group Cmce; measured enthalpies usually start from red P or else from white P, which lies higher) and O₂ molecules.", "D3's coefficients for Fe aren't steady in this crystal. As its lengths go from 85% to 102%, their change moves D3's energy by 17.0 meV per atom, by the program s-dftd3. In our tests of HSE06+D3, crystals in which it moved by over 8 meV per atom typically came out 2% larger in volume than in r²SCAN+rVV10, and others 3% smaller. So this cell and its energy may be false.", "Magnetism: antiferromagnetic, with no net moment. Spins are opposed in all of the Fe–Fe pairs at 3.05 Å. The spins form alternating (111) layers, 1.8 Å apart. The moments within atomic spheres, whose radii are about 0.4 of each atom's shortest bond and so grow with it, are Fe ±3.76, O3 ±0.10 μB.", "This is the lowest state found from 12 collinear starts. On the structure relaxed from parallel spins, rougher runs with fewer k-points give the states these energies in meV per Fe, by the share of Fe–Fe pairs that are opposed: this order (all at 3.04 Å, all at 4.43 Å and none at 4.71 Å), −46; all at 3.04 Å, all at 4.43 Å and 1/3 at 4.71 Å, −39; all at 3.04 Å, all at 4.43 Å and 2/3 at 4.71 Å, −32; none at 3.04 Å, all at 4.43 Å and half at 4.71 Å, −30; parallel, 0. With each relaxed and with the full k-points, this state lies 46 meV per Fe below parallel spins. The list leaves out further states, from −28 up.", "Band gap (PBE+D3): 1.32 eV, indirect, from L to Γ. The least direct gap is 1.35 eV, at A."], "on_the_method": {"caveats": ["D3's coefficients for Fe aren't steady in this crystal. As its lengths go from 85% to 102%, their change moves D3's energy by 17.0 meV per atom, by the program s-dftd3. In our tests of HSE06+D3, crystals in which it moved by over 8 meV per atom typically came out 2% larger in volume than in r²SCAN+rVV10, and others 3% smaller. So this cell and its energy may be false.", "D3's coefficients change steeply with this crystal's size, which may have given it a false cell, energy, modulus or magnetic order."]}}, "run_times": {"this_calculation": ["The learned potential PET-OMat, first guess at the structure, which DFT may not use (36 atoms): 12 s on 4 vCPUs (AMD EPYC).", "PBE+D3 single point, 7 runs (36 atoms): from 16 s (36 k-points, light settings) to 41 s (36 k-points, spin-polarised, light settings) on 4 vCPUs (AMD EPYC), summing to 3.5 min.", "PBE+D3 single point, 10 runs (spin-polarised): from 5 s (36 atoms, 4×4×4 k-mesh, light settings) to 55 s (72 atoms, 32 k-points, light settings) on 16 vCPUs, summing to 3.5 min.", "PBE+D3 relaxation, 2 runs (36 atoms, spin-polarised): 12 s (3×3×3 k-mesh, 5 steps) and 27 s (4×4×4 k-mesh, 8 steps) on 16 vCPUs (AMD EPYC).", "PBE+D3 single point with band energies, 2 runs (36 atoms, 5×5×5 k-mesh, spin-polarised): 37 s (bands at 52 k-points) and 40 s (bands at 40 k-points) on 16 vCPUs (Intel Xeon).", "s-dftd3, D3 dispersion energies at several volumes (36 atoms): 1 s on 4 vCPUs (Intel Xeon).", "Together these used 1.7 vCPU-hours."]}}